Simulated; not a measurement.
{"formula": "RbTmGeTe3", "space_group": "P2_1/m", "property": "refractive index and optical absorption", "method": {"name": "r²SCAN+rVV10 by independent particles, moved to HSE06's gap, without excitons, local fields, phonons or spin–orbit coupling", "program": "our DFT code", "known_error": "We have no test with 4f electrons held in the core, and in our tests on 54 other crystals with direct gaps over 1.2 eV, it missed the refractive index measured below the gap by 3% on average."}, "notes": ["If p, d or f levels of Te form a band edge, spin–orbit coupling mixes them, which can brighten a weak or forbidden transition, though not one that parity forbids, and can shrink the spread between polarisations. The 4f electrons of Tm are held in the core, so every transition from or to them is missing, and the real crystal can absorb light below these onsets.", "Spin–orbit coupling, which is left out, may lower the onsets.", "The onsets share the error of HSE06's gap. In our tests on six semiconductors with 4f electrons in the core, HSE06's gap was narrower than the measured one, mostly an edge of absorption, by 0.35 eV on average and by up to 0.6.", "Coordinates of k are in the reciprocal axes of the conventional cell.", "The remaining notes are on the crystal's structure and ground state.", "Tm is calculated as trivalent, with its 4f electrons held in the core, so their moment and levels are left out. Its PAW file is pslibrary's, regenerated with an added f projector that was set by agreement with VASP.", "Tm's empty 4f level may really lie below the conduction band, and narrow the gap.", "The ground state leaves out spin–orbit coupling, which may narrow its gap.", "Without spin–orbit coupling, a narrow gap in r²SCAN+rVV10 of a compound of Sb, Te, Hg or Tl can be too wide as well as too narrow."], "structure": {"cell": {"a": 9.243, "b": 4.24, "c": 11.688, "beta": 111.29}, "sites": [["Rb", "2e", 0.2291, 0.25, 0.2805], ["Tm", "2e", 0.6305, 0.25, 0.1587], ["Ge", "2e", 0.1181, 0.25, 0.5506], ["Te", "2e", 0.1159, 0.25, 0.7779], ["Te", "2e", 0.6159, 0.25, 0.8979], ["Te", "2e", 0.6702, 0.25, 0.4308]], "relaxed_in": "r²SCAN+rVV10", "starting_structure": "a calculated one from the Alexandria database"}, "values": {"refractive_index_at_long_wavelengths": 2.88, "electronic_permittivity": 8.29, "refractive_index_at_589_nm": 3.09, "refractive_index_at_589_nm_by_polarisation": {"at 19° from c": 2.87, "along b": 3.34, "at 41° from a": 3.24}, "birefringence_at_long_wavelengths": 0.611, "birefringence_at_589_nm": 0.465, "abbe_number": null, "onset_of_direct_absorption_at_1_per_μm_eV": 1.38, "onset_above_band_gap_eV": 0.2, "onset_of_direct_absorption_at_10_per_μm_eV": 1.83, "direct_absorption_at_589_nm_per_μm": 16, "efficiency_of_an_ideal_solar_cell_0.5_μm_thick_by_direct_absorption_percent": 25.7}, "ground_state": {"method": "r²SCAN+rVV10", "program": "our DFT code", "energy_above_hull_meV_per_atom": 17, "magnetic_order_without_4f_moments": "none"}, "notes_on_the_results": {"notes": ["Every transition is moved up by 0.32 eV, which makes the least direct gap 1.28 eV, as in HSE06. The band gap in HSE06 is 1.19 eV, and without phonons nothing is absorbed between the two.", "The transition across r²SCAN+rVV10's least direct gap, at a point near k = (0.08, 0, 0.3), is weak: its Kane energy 2|p|²/m is 0.04 eV, as a mean over polarisations. The first transition at that point whose mean Kane energy is 1 eV or more lies 1.22 eV higher.", "Some polarisation reaches 1 per μm at 1.31 eV, and at 2.02 eV all of them do, a spread of 0.70 eV. The first polarisation lies nearly perpendicular to the bc plane and the last at 3° from c, 89° apart.", "Up to 8 eV, the mean ε₂, smoothed by 0.1 eV, has peaks of 4.7 at 2.0 eV, 12 at 3.4 eV and 8.5 at 5.6 eV.", "Light of 589 nm lies above the direct gap, so the index there is the real part of a complex one, which we haven't tested and which can change fast with the wavelength. The mean index doesn't rise from 656 nm to 486, where it is 3.51 and 3.42, so it has no Abbe number.", "Sunlight (AM1.5G) offers 40.6 mA/cm² above the band gap of 1.19 eV, of which a film 500 nm thick on a mirror, with no reflection at its front, absorbs 31.5 by direct transitions. With only the radiative loss of a perfect absorber with that gap, a film's efficiency would be 25.7%."]}, "run_times": {"this_property": ["Our DFT code, HSE06 single point with band energies (12 atoms, 48 k-points, bands at 4 k-points): 3.6 min on 32 vCPUs (Intel Xeon).", "Our DFT code, r²SCAN+rVV10 single point with independent-particle optics (12 atoms, 72 k-points, 165 bands, k·p interpolation between the k-points): 37 s on 16 vCPUs (Intel Xeon).", "Our DFT code, r²SCAN+rVV10 single point with independent-particle optics (12 atoms, 72 k-points, 1 k-point for the optics, 31 empty bands): 18 s on 16 vCPUs (Intel Xeon).", "Together these used 2.2 vCPU-hours."]}}